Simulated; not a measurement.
{"formula": "PrMn2O5", "space_group": "Pbam", "property": "band gap", "method": {"name": "HSE06, without phonons or spin–orbit coupling", "program": "our DFT code", "known_error": "In our tests on 44 magnetic insulators of 3d metals, HSE06 missed the measured gap, mostly an edge of absorption, by 0.7 eV on average, and was usually too wide."}, "notes": ["Whether the gap is direct is judged in the zone of the magnetic cell, which is twice as large as the crystal's primitive cell and folds its bands.", "Real 4f levels can lie within the gap, and absorb light below it.", "Excitations within a partly filled d shell can absorb light far below this gap.", "The remaining notes are on the crystal's structure and ground state.", "Pr is calculated as trivalent, with its 4f electrons held in the core, so their moment and levels are left out. Its PAW file is pslibrary's, regenerated with an added f projector that was set by agreement with VASP.", "Pr's filled 4f level can really lie above the anions' bands, and narrow the gap greatly. Pr₂O₃'s measured optical gap is 3.9 eV (quoted by Boust et al., arXiv:2110.00400), while in our test HSE06 gave 5.3 with Pr's 4f shell frozen.", "r²SCAN+U can choose the wrong magnetic order, or give one to a crystal that really has none."], "structure": {"cell": {"a": 7.588, "b": 8.686, "c": 5.739}, "sites": [["Pr", "4g", 0.1427, 0.3273, 0], ["Mn", "4e", 0, 0, 0.2584], ["Mn", "4h", 0.0889, 0.6489, 0.5], ["O", "4f", 0, 0.5, 0.2796], ["O", "4g", 0.1549, 0.0505, 0], ["O", "4h", 0.1513, 0.0617, 0.5], ["O", "8i", 0.0961, 0.7944, 0.251]], "relaxed_in": "r²SCAN+U (U = 1.7 eV on Mn)", "starting_structure": "a measured one from the Crystallography Open Database"}, "values": {"band_gap_eV": 3.12, "gap_type": "indirect, but nearly direct", "least_direct_gap_eV": 3.15, "sizes_of_the_largest_moments_within_atomic_spheres_μB": {"Mn": 3.28}}, "ground_state": {"method": "r²SCAN+U", "program": "our DFT code", "energy_above_hull_meV_per_atom": 0, "band_gap_eV": 1.84, "magnetic_order_without_4f_moments": "antiferromagnetic"}, "run_times": {"this_property": ["Our DFT code, HSE06 single point with band energies (64 atoms, 8 k-points, bands at 7 k-points, spin-polarised): 30 min on 32 vCPUs (AMD EPYC)."]}}